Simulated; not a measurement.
{"film": "amorphous In–Ga–Zn oxide (In:Ga:Zn = 4:2:3)", "defect": "none", "method": "Plane-wave PAW DFT in VASP 6.6.1, with the potentials In_d, Ga_d_GW, Zn, O and H, at 450 eV, in a periodic amorphous cell of about 72 metal atoms, made self-consistent at the one k-point (¼, ¼, ¼). Each run begins with a rough one in PBEsol, which in a charged cell gives a BRMIX warning, as it starts from neutral atoms. Every run is a single point at a structure that r²SCAN relaxed in our DFT code, in a cell that a learned potential had quenched. r²SCAN and LAK are meta-GGAs, and HSE06 is a screened hybrid. A shift is a core electron's binding energy, as XPS sees it, less its element's mean in the perfect cell. An initial-state shift has no hole, and is that of the depth of r²SCAN's 1s level, for the metals too. A shift with the hole comes from the cost in total energy of taking an electron from one atom's O 1s, In 3d, Ga 2p or Zn 2p shell and out of the cell, while the valence electrons relax, without spin, and the atoms and the other core electrons are held. That cost less the 1s level's depth is set against its mean over eight O, or two atoms of that metal, drawn at random from the perfect cell, and the difference is added to the initial-state shift. So a cell's drawn atoms of one element have the same mean shift in every method, and the methods' agreement on the metals is partly by construction. The crystals were relaxed in r²SCAN in VASP, and then run likewise. In, Ga and Zn count as bonded to O within 2.65, 2.35 and 2.5 Å, and to H within 2.45, 2.2 and 2.25, and H to O within 1.3.", "film's_making": "The film is modelled by 6 cubic, periodic and stoichiometric cells of 168 atoms, with no surface and no hydrogen of their own. A learned potential cooled each from a melt, at 10 K/ps from 1,900 to 700 K, at no pressure. 2 more of this film's cells were dropped for beginning to crystallise. r²SCAN relaxed the cells to zero pressure, though a cube keeps a shear stress of about 1 GPa, and aged them: it put a vacancy (neutral, and +2) or a proton at each O, or a hydride beside each metal atom, relaxed, undid that and relaxed again, and kept any form that was over 0.04 eV lower with no O–O or metal–metal bond. A wider search can still find lower ones. A sputtered or ALD film isn't made so, and its structure may differ.", "known_errors": "An initial-state shift can have the wrong sign beside a defect: in our first 450 or so defects, r²SCAN's hole added 0.4 to 1.0 eV at a hydroxyl, and took 0.3 to 1.0 eV from a metal with trapped electrons, 0.2 ± 0.1 from a hydride's metal and 0.1 ± 0.2 from an O beside a vacancy. Beside a charged defect that was alone, with no free carriers, the shifts would be roughly 0.2 eV higher for each positive charge and lower for each negative one, which can be 100% of them, and that isn't added. The few drawn atoms leave the zero of the shifts with a hole unsure by about 0.04 eV, or 8% of a shift of 0.5 eV. In five defects' cells, a cutoff of 600 eV or four k-points moved r²SCAN's shifts by at most 0.01 eV, or 2% of their mean size. Between gases, such shifts were within about 5% of those of PySCF with all electrons, though each metal had only two or three gases. No larger cell was tried, and no second code has repeated a film.", "lab_check": "Against hydroxyls' measured O 1s shifts in eight crystalline hydroxides and oxyhydroxides, r²SCAN's were 14% (0.16 eV) off on average, mostly too small, which passes our bar of 25%. LAK's and HSE06's were 12% off. In amorphous InGaZnO₄, ZnGa₂O₄ and ZnAl₂O₄, seven separations of O 1s from a metal's line, less the same in that metal's own oxide, were 92% (0.23 eV) off in r²SCAN, which misses that bar, though the sources themselves scatter by 0.1 to 0.3 eV. The shifts of metal–metal bonds in GaSe and InSe had the right sign and were 33% too small, but are too few for a test. No shift at a vacancy or a hydride was checked.", "series": "XPS shifts: perfect cells of amorphous In–Ga–Zn oxide (In:Ga:Zn = 4:2:3)", "cell": {"name": "cell 1", "atoms": "In32 Ga16 Zn24 O96", "side_Å": 12.83, "film's_density_g/cm³": 6.04}, "atoms": [{"line": "In 3d of atom 5", "neighbours": "O at 2.12, 2.14, 2.19, 2.20, 2.23 and 2.25 Å; nearest metal Zn at 3.17 Å", "initial-state_shift_in_r²SCAN_eV": -0.47, "shift_with_the_hole_eV": {"r²SCAN": -0.48, "LAK": -0.5, "HSE06": -0.5}}, {"line": "In 3d of atom 10", "neighbours": "O at 2.08, 2.08, 2.16, 2.19 and 2.22 Å; nearest metal In at 3.07 Å", "initial-state_shift_in_r²SCAN_eV": 0.22, "shift_with_the_hole_eV": {"r²SCAN": 0.22, "LAK": 0.24, "HSE06": 0.24}}, {"line": "Ga 2p of atom 45", "neighbours": "O at 1.81, 1.83, 1.84 and 1.90 Å; nearest metal Zn at 3.05 Å", "initial-state_shift_in_r²SCAN_eV": -0.34, "shift_with_the_hole_eV": {"r²SCAN": -0.33, "LAK": -0.34, "HSE06": -0.33}}, {"line": "Ga 2p of atom 46", "neighbours": "O at 1.84, 1.84, 1.86 and 1.89 Å; nearest metal In at 2.99 Å", "initial-state_shift_in_r²SCAN_eV": 0.13, "shift_with_the_hole_eV": {"r²SCAN": 0.13, "LAK": 0.14, "HSE06": 0.13}}, {"line": "Zn 2p of atom 52", "neighbours": "O at 1.91, 1.92, 2.02 and 2.02 Å; nearest metal In at 2.88 Å", "initial-state_shift_in_r²SCAN_eV": 0.13, "shift_with_the_hole_eV": {"r²SCAN": 0.16, "LAK": 0.16, "HSE06": 0.15}}, {"line": "Zn 2p of atom 55", "neighbours": "O at 1.80, 1.87 and 1.97 Å; nearest metal In at 2.99 Å", "initial-state_shift_in_r²SCAN_eV": 0.86, "shift_with_the_hole_eV": {"r²SCAN": 0.82, "LAK": 0.82, "HSE06": 0.83}}, {"line": "O 1s of atom 96", "neighbours_(and_how_many_O_each_metal_has)": "Zn at 1.80 Å (3 O), In at 2.07 Å (6 O), In at 2.14 Å (6 O)", "initial-state_shift_in_r²SCAN_eV": 0.1, "shift_with_the_hole_eV": {"r²SCAN": 0.16, "LAK": 0.18, "HSE06": 0.16}}, {"line": "O 1s of atom 99", "neighbours_(and_how_many_O_each_metal_has)": "Ga at 1.96 Å (5 O), Ga at 2.10 Å (5 O), In at 2.22 Å (6 O)", "initial-state_shift_in_r²SCAN_eV": -0.24, "shift_with_the_hole_eV": {"r²SCAN": -0.37, "LAK": -0.35, "HSE06": -0.38}}, {"line": "O 1s of atom 106", "neighbours_(and_how_many_O_each_metal_has)": "Zn at 1.94 Å (4 O), In at 2.05 Å (5 O), In at 2.16 Å (5 O)", "initial-state_shift_in_r²SCAN_eV": 0.08, "shift_with_the_hole_eV": {"r²SCAN": -0.02, "LAK": 0.0, "HSE06": -0.01}}, {"line": "O 1s of atom 114", "neighbours_(and_how_many_O_each_metal_has)": "Zn at 2.02 Å (4 O), In at 2.04 Å (5 O), Zn at 2.11 Å (5 O), In at 2.12 Å (6 O)", "initial-state_shift_in_r²SCAN_eV": -0.68, "shift_with_the_hole_eV": {"r²SCAN": -0.66, "LAK": -0.7, "HSE06": -0.69}}, {"line": "O 1s of atom 127", "neighbours_(and_how_many_O_each_metal_has)": "Zn at 1.93 Å (4 O), Zn at 2.02 Å (4 O), In at 2.06 Å (5 O)", "initial-state_shift_in_r²SCAN_eV": -0.54, "shift_with_the_hole_eV": {"r²SCAN": -0.63, "LAK": -0.64, "HSE06": -0.67}}, {"line": "O 1s of atom 142", "neighbours_(and_how_many_O_each_metal_has)": "Ga at 1.90 Å (5 O), Ga at 1.93 Å (5 O), Zn at 1.95 Å (4 O), In at 2.28 Å (6 O)", "initial-state_shift_in_r²SCAN_eV": 0.15, "shift_with_the_hole_eV": {"r²SCAN": 0.37, "LAK": 0.36, "HSE06": 0.38}}, {"line": "O 1s of atom 143", "neighbours_(and_how_many_O_each_metal_has)": "Zn at 2.06 Å (4 O), In at 2.14 Å (6 O), In at 2.15 Å (6 O), In at 2.20 Å (5 O)", "initial-state_shift_in_r²SCAN_eV": 0.2, "shift_with_the_hole_eV": {"r²SCAN": 0.08, "LAK": 0.08, "HSE06": 0.11}}, {"line": "O 1s of atom 159", "neighbours_(and_how_many_O_each_metal_has)": "Ga at 1.94 Å (5 O), Ga at 2.00 Å (5 O), In at 2.18 Å (5 O), In at 2.22 Å (6 O)", "initial-state_shift_in_r²SCAN_eV": -0.12, "shift_with_the_hole_eV": {"r²SCAN": 0.03, "LAK": 0.03, "HSE06": 0.05}}], "initial-state_shifts_of_all_its_atoms_in_r²SCAN_eV": {"In": {"atoms": 32, "standard_deviation": 0.24, "least": -0.78, "most": 0.36, "mean_by_neighbours,_where_three_or_more_have_them": {"the 14 with 5 O": 0.01, "the 17 with 6 O": -0.03}}, "Ga": {"atoms": 16, "standard_deviation": 0.18, "least": -0.34, "most": 0.27, "mean_by_neighbours,_where_three_or_more_have_them": {"the 9 with 4 O": -0.05, "the 7 with 5 O": 0.06}}, "Zn": {"atoms": 24, "standard_deviation": 0.3, "least": -0.52, "most": 0.86, "mean_by_neighbours,_where_three_or_more_have_them": {"the 18 with 4 O": -0.03, "the 5 with 5 O": -0.07}}, "O": {"atoms": 96, "standard_deviation": 0.3, "least": -0.69, "most": 0.69, "mean_by_neighbours,_where_three_or_more_have_them": {"the 12 with In2Ga": -0.07, "the 3 with In2Ga2": 0.27, "the 5 with In2GaZn": 0.03, "the 3 with In2Zn": -0.08, "the 10 with In2Zn2": -0.1, "the 4 with In3": -0.25, "the 3 with In3Ga": 0.34, "the 15 with In3Zn": 0.05, "the 3 with In4": 0.1, "the 6 with InGa2": 0.07, "the 5 with InGa2Zn": 0.21, "the 9 with InGaZn": -0.24, "the 6 with InGaZn2": 0.09, "the 4 with InZn3": 0.21}}}, "mean_binding_energy_of_O_1s_less_a_metal_line's,_less_the_same_in_its_crystalline_oxide_eV": {"In 3d, against In₂O₃": {"r²SCAN": -0.02, "LAK": -0.04, "HSE06": -0.04}, "Ga 2p, against β-Ga₂O₃": {"r²SCAN": -0.37, "LAK": -0.35, "HSE06": -0.38}, "Zn 2p, against ZnO": {"r²SCAN": -0.28, "LAK": -0.25, "HSE06": -0.25}}, "mean_seconds_for_one_hole_on_16_vCPUs,_with_the_last_two_starting_from_r²SCAN's_orbitals": {"the start in PBEsol": 246, "r²SCAN": 425, "LAK": 571, "HSE06": 2910}, "run_times": ["r²SCAN ground state, with core levels and field gradients, in VASP (168 atoms): 425 s on 16 vCPUs (Intel Xeon).", "single points with a core hole in r²SCAN, then LAK, then HSE06, in VASP, 14 runs (168 atoms): 2,611 to 5,910 s each on 16 vCPUs (AMD EPYC, Intel Xeon).", "LAK ground state, with core levels and field gradients, in VASP (168 atoms): 596 s on 16 vCPUs (Intel Xeon).", "HSE06 ground state, with core levels and field gradients, in VASP (168 atoms): 4,273 s on 16 vCPUs (AMD EPYC)."]}